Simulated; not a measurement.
{"series": "A metal's adatom takes a ligand from the terrace and desorbs (the metal and its face: Mo on Mo(110); the element that it takes: Cl; the atoms of that element that it already has: 2; the atoms of that element on the cell's terrace: 6)", "what_changes": "its other ligands, which are O atoms", "about": "These values are gathered from the members' own records, and the series may have further members that aren't given here. A pair of members is compared in the methods that have both. The methods disagree on it if two put it in opposite orders, each by more than any stated margin, and it's otherwise too close to tell if one is within that margin. Signs are counted likewise. A percentage is null where the mean size is within the margin. Agreement between methods doesn't show that they're right.", "quantities": [{"quantity": "the barrier to the ligand's uptake, from the lowest earlier minimum, in eV", "methods_and_checks": ["Plane-wave PAW DFT on slabs in the DFT code, with no zero-point terms. A learned potential proposed the structures, r²SCAN+rVV10 converged them, and any other method is a single point on those. This sort of step hasn't been checked against measurements. In a related check of 14 measured bonds of H, O, Cl and I atoms to metals, r²SCAN+rVV10 overbound by a mean 12% (28% in the four with a halogen), where RPBE erred by 5%. RPBE has no dispersion term, so can put a state that dispersion binds, as it does a large adsorbed molecule, far too high. The methods' agreement is therefore also counted without it. Each member's path starts from just one arrangement. So a difference of several tenths of an eV, or as much as a barrier itself, may only reflect the side from which the ligand comes, or a missed path."], "members": [{"member": "0", "note": "Its own record lists a doubt. Its saddle is very loose, or another motion's. It counts from a form of the surface 0.13 eV below the prepared one.", "r²SCAN+rVV10": 0.43, "rev-vdW-DF2": 0.43, "RPBE": 0.4}, {"member": "1", "note": "Its own record lists a doubt. Its saddle is very loose, or another motion's. One of its adsorbed product's ligands still sits in a hollow of the terrace. Its path ends 0.39 eV above the lowest adsorbed product found.", "r²SCAN+rVV10": 0.4, "rev-vdW-DF2": 0.38, "RPBE": 0.6}], "agreement": {"margin": 0.03, "all methods but RPBE": {"on_each_member's_sign": {"agree": 2, "disagree": 0}, "on_each_pair's_order": {"agree": 0, "disagree": 0, "too_close_to_tell": 1}}, "all methods": {"on_each_member's_sign": {"agree": 2, "disagree": 0}, "on_each_pair's_order": {"agree": 0, "disagree": 1}}, "rev-vdW-DF2 against r²SCAN+rVV10": {"on_each_member's_sign": {"agree": 2, "disagree": 0}, "on_each_pair's_order": {"agree": 0, "disagree": 0, "too_close_to_tell": 1}, "mean_difference": -0.01, "mean_absolute_difference_as_percent_of_the_mean_size": 2.4, "mean_absolute_difference_in_changes_between_members_as_percent_of_their_mean_size": null}, "RPBE against r²SCAN+rVV10": {"on_each_member's_sign": {"agree": 2, "disagree": 0}, "on_each_pair's_order": {"agree": 0, "disagree": 0, "too_close_to_tell": 1}, "mean_difference": 0.085, "mean_absolute_difference_as_percent_of_the_mean_size": 27.7, "mean_absolute_difference_in_changes_between_members_as_percent_of_their_mean_size": null}}}, {"quantity": "the reaction energy of the ligand's uptake, to the lowest adsorbed product found, in eV", "methods_and_checks": ["Plane-wave PAW DFT on slabs in the DFT code, with no zero-point terms. A learned potential proposed the structures, r²SCAN+rVV10 converged them, and any other method is a single point on those. This sort of step hasn't been checked against measurements. In a related check of 14 measured bonds of H, O, Cl and I atoms to metals, r²SCAN+rVV10 overbound by a mean 12% (28% in the four with a halogen), where RPBE erred by 5%. RPBE has no dispersion term, so can put a state that dispersion binds, as it does a large adsorbed molecule, far too high. The methods' agreement is therefore also counted without it."], "members": [{"member": "0", "note": "Its own record lists a doubt. It counts from a form of the surface 0.13 eV below the prepared one.", "r²SCAN+rVV10": 0.37, "rev-vdW-DF2": 0.41, "RPBE": 0.4}, {"member": "1", "note": "Its own record lists a doubt. One of its adsorbed product's ligands still sits in a hollow of the terrace.", "r²SCAN+rVV10": -0.17}]}, {"quantity": "the desorption energy of the lowest adsorbed product found, in eV", "methods_and_checks": ["Plane-wave PAW DFT on slabs in the DFT code, with no zero-point terms. A learned potential proposed the structures, r²SCAN+rVV10 converged them, and any other method is a single point on those. This sort of step hasn't been checked against measurements. In a related check of 14 measured bonds of H, O, Cl and I atoms to metals, r²SCAN+rVV10 overbound by a mean 12% (28% in the four with a halogen), where RPBE erred by 5%. RPBE has no dispersion term, so can put a state that dispersion binds, as it does a large adsorbed molecule, far too high. The methods' agreement is therefore also counted without it."], "members": [{"member": "0", "note": "Its own record lists a doubt.", "r²SCAN+rVV10": 4.87, "rev-vdW-DF2": 4.81, "RPBE": 2.66}, {"member": "1", "note": "Its own record lists a doubt. One of its adsorbed product's ligands still sits in a hollow of the terrace.", "r²SCAN+rVV10": 5.2, "rev-vdW-DF2": 4.79, "RPBE": 2.42}], "agreement": {"margin": 0.03, "all methods but RPBE": {"on_each_member's_sign": {"agree": 2, "disagree": 0}, "on_each_pair's_order": {"agree": 0, "disagree": 0, "too_close_to_tell": 1}}, "all methods": {"on_each_member's_sign": {"agree": 2, "disagree": 0}, "on_each_pair's_order": {"agree": 0, "disagree": 1}}, "rev-vdW-DF2 against r²SCAN+rVV10": {"on_each_member's_sign": {"agree": 2, "disagree": 0}, "on_each_pair's_order": {"agree": 0, "disagree": 0, "too_close_to_tell": 1}, "mean_difference": -0.235, "mean_absolute_difference_as_percent_of_the_mean_size": 4.7, "mean_absolute_difference_in_changes_between_members_as_percent_of_their_mean_size": 106.1}, "RPBE against r²SCAN+rVV10": {"on_each_member's_sign": {"agree": 2, "disagree": 0}, "on_each_pair's_order": {"agree": 0, "disagree": 1}, "mean_difference": -2.5, "mean_absolute_difference_as_percent_of_the_mean_size": 49.6, "mean_absolute_difference_in_changes_between_members_as_percent_of_their_mean_size": 172.7}}}, {"quantity": "the reaction energy, to the product in the gas, in eV", "methods_and_checks": ["Plane-wave PAW DFT on slabs in the DFT code, with no zero-point terms. A learned potential proposed the structures, r²SCAN+rVV10 converged them, and any other method is a single point on those. This sort of step hasn't been checked against measurements. In a related check of 14 measured bonds of H, O, Cl and I atoms to metals, r²SCAN+rVV10 overbound by a mean 12% (28% in the four with a halogen), where RPBE erred by 5%. RPBE has no dispersion term, so can put a state that dispersion binds, as it does a large adsorbed molecule, far too high. The methods' agreement is therefore also counted without it."], "members": [{"member": "0", "note": "Its own record lists a doubt. It counts from a form of the surface 0.13 eV below the prepared one.", "r²SCAN+rVV10": 5.24, "rev-vdW-DF2": 5.22, "RPBE": 3.07}, {"member": "1", "note": "Its own record lists a doubt. One of its adsorbed product's ligands still sits in a hollow of the terrace.", "r²SCAN+rVV10": 5.03, "rev-vdW-DF2": 4.68, "RPBE": 2.53}], "agreement": {"margin": 0.03, "all methods but RPBE": {"on_each_member's_sign": {"agree": 2, "disagree": 0}, "on_each_pair's_order": {"agree": 1, "disagree": 0}}, "all methods": {"on_each_member's_sign": {"agree": 2, "disagree": 0}, "on_each_pair's_order": {"agree": 1, "disagree": 0}}, "rev-vdW-DF2 against r²SCAN+rVV10": {"on_each_member's_sign": {"agree": 2, "disagree": 0}, "on_each_pair's_order": {"agree": 1, "disagree": 0}, "mean_difference": -0.185, "mean_absolute_difference_as_percent_of_the_mean_size": 3.6, "mean_absolute_difference_in_changes_between_members_as_percent_of_their_mean_size": 157.1}, "RPBE against r²SCAN+rVV10": {"on_each_member's_sign": {"agree": 2, "disagree": 0}, "on_each_pair's_order": {"agree": 1, "disagree": 0}, "mean_difference": -2.34, "mean_absolute_difference_as_percent_of_the_mean_size": 45.5, "mean_absolute_difference_in_changes_between_members_as_percent_of_their_mean_size": 157.1}}}]}